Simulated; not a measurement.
{"formula": "Sc2InSn", "space_group": "P4/mmm", "property": "optical response and colour of a metal", "method": {"name": "r²SCAN", "program": "dft", "known_error": "In our tests on 21 metals, its reflectance near 633 nm missed the measured one by 4 percentage points in the median, but by 19 to 28 in copper, TiN and AuAl₂, and in an earlier test by 38 in VN."}, "notes": ["The spectrum is that of independent particles, without local fields or spin–orbit coupling. The free electrons' damping isn't calculated, but taken as 0.1 eV. The transitions between bands are smeared by 0.1 eV, and their lifetimes, which would smooth peaks and dips, are left out.", "A reflectance is a flat surface's at normal incidence, and the colour is that of its mirror reflection in daylight. They and ε are means over polarisations. The film is free-standing and has that mean ε, and the sunlight is AM1.5G. The sphere is far smaller than the wavelength, and a value for a range is a mean over photon energy. The dip is the lowest clear local minimum from 390 to 750 nm, and its place is only rough.", "These are the figures of the magnetic order that is given, and can change much with that order. The plasma energy and colour can be far off if the moments are false.", "The lowest plasmon is taken as the first energy at which ε₁ rises through zero with an ε₂ under 2, or under 5 if that zero is sharp. The strongest peak of energy loss can lie far higher. Over 8 eV ε₁ often grazes zero, so the plasmon can be many eV wide, and another zero could have counted. Its energy hasn't been tested against measurement.", "The remaining notes are on the crystal's structure and ground state.", "r²SCAN can give a metal moments that are too large, or that the real one lacks, and can choose the wrong order."], "caution": "The crystal's structure or ground state is in some doubt; see the notes after the results.", "structure": {"cell": {"a": 4.527, "c": 4.368}, "sites": [["Sc", "2e", 0, 0.5, 0.5], ["In", "1a", 0, 0, 0], ["Sn", "1c", 0.5, 0.5, 0]], "relaxed_in": "r²SCAN", "starting_structure": "a calculated one from the Alexandria database"}, "values": {"unscreened_plasma_energy_of_free_electrons_eV": 4.4, "least_unscreened_plasma_energy_over_polarisations_eV": 3.78, "polarisation_of_plasmon_and_onset": "across c", "lowest_plasmon_eV": 13.64, "interband_onset_eV": null, "reflectance_percent": {"450 nm": 52, "550 nm": 49, "633 nm": 47, "650 nm": 48}, "permittivity_at_633_nm": {"ε1": 3.8, "ε2": 16}, "dip_in_reflectance": {"wavelength_nm": 610, "reflectance_percent": 47}, "interband_ε2": {"0.5 eV": 19, "0.75 eV": 16, "1 eV": 26, "1.25 eV": 19, "1.5 eV": 16, "2 eV": 16, "3 eV": 15, "5 eV": 9.4}, "colour_CIELAB": {"L*": 75, "a*": -1, "b*": -3, "C*": 3}, "sunlight_absorbed_by_an_opaque_piece_percent": 46, "daylight_through_a_10_nm_film_percent": 25, "width_of_hyperbolic_range_eV": 0.0, "absorption_of_a_small_sphere_in_water_um2_per_um3": {"400 to 700 nm": 14, "700 to 1350 nm": 6.7}, "mean_interband_ε2_from_800_to_2500_nm": 19}, "ground_state": {"method": "r²SCAN", "program": "dft", "energy_above_hull_meV_per_atom": 61, "magnetic_order": "antiferromagnetic", "kind_of_order_is_decided_in_this_method": false}, "notes_on_the_results": {"notes": ["The free electrons' plasma energy is 4.40 eV (4.7 across c and 3.8 along c). The plasmon is given for light polarised across c, where the crystal conducts best. That polarisation's ε₁ first rises through zero at 1.51 eV, but with an ε₂ of 18 that is too damped to count as a plasmon. The lowest zero that is sharp, or has little loss, is the plasmon at 13.64 eV.", "Up to 8 eV, the mean ε₂ of the transitions between bands has a local peak of 27 at 1.0 eV. For light polarised across c, the ε₂ of the transitions between bands is already over 1 at 0.3 eV, the lowest energy that is looked at, so no onset is given. A clear window, in which it stays under 1 just above the plasmon, is looked for only where the plasmon lies under 5 eV.", "At 633 nm, depending on the polarisation, it reflects 50% across c and 41% along c, a contrast of 10 points by the unrounded values.", "The absorption of a small sphere of it in water has no strong, clear peak between 0.5 and 5 eV, but rises to 50 μm² per μm³ by 5 eV. The sphere's plasmon needs ε₁ near −3.5 and a small ε₂.", "From 2.59 eV to 3.89 eV, ε₁ is negative for one polarisation and positive for another, and that is the widest of several such stretches. But to count as hyperbolic it has to be larger in size than ε₂ in both, and no such range is 0.05 eV wide. Within that stretch it comes nearest at 2.96 eV, where ε is −4.3 + 16i across c and 2.8 + 13i along c.", "The remaining notes are on the crystal's structure and ground state.", "The magnetic order is undecided, since the lowest states are too close to rank with confidence."]}, "run_times": {"this_property": ["r²SCAN single point with independent-particle optics (8 atoms, 1,210 k-points, 605-point k-mesh for the optics, 121 bands, k·p interpolation between the k-points, spin-polarised): 39 s on 16 vCPUs (AMD EPYC)."]}}